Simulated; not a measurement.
{"formula": "RbZn4SbO7", "space_group": "P6_3mc", "property": "electric field gradients and quadrupole couplings", "method": {"name": "r²SCAN", "program": "dft", "known_error": "In our tests on 74 crystals, 83 quadrupole couplings of various elements lay typically 10% from the measured ones, and within 25% four times in five, though small ones can be far off."}, "notes": ["The gradients are for atoms at rest. Vzz is the tensor's principal value of largest size. A coupling is the size of eQVzz/h, for the isotope's tabulated quadrupole moment Q (Stone, IAEA, INDC(NDS)-0833, 2021). A site's number counts its element's sites in the structure's order.", "Spin–orbit coupling is left out, which can move the gradients at and beside Sb. In our tests it moved some heavy elements' by next to nothing, and Bi's in Bi₂Se₃ by over half.", "The remaining notes are on the crystal's structure and ground state.", "The gap of an oxide of Zn, Cd, In or tetravalent Sn in r²SCAN is often half the real one."], "caution": "Some of these results are doubtful; see the notes after them.", "structure": {"cell": {"a": 6.15, "c": 9.988}, "sites": [["Rb", "2b", "1/3", "2/3", 0], ["Zn", "2a", 0, 0, 0.0693], ["Zn", "6c", 0.1733, 0.8267, 0.3152], ["Sb", "2b", "1/3", "2/3", 0.627], ["O", "2a", 0, 0, 0.2642], ["O", "6c", 0.1784, 0.8216, 0.511], ["O", "6c", 0.4883, 0.5117, 0.7416]], "relaxed_in": "r²SCAN", "starting_structure": "a guess, made by putting other elements into another crystal's structure, and relaxing or resizing it with learned potentials"}, "values": {"sites": {"Rb": {"Vzz_1e21_V_per_m2": -0.006, "asymmetry": 0.0, "isotope": "87Rb", "quadrupole_coupling_size_MHz": 0.018, "highest_NQR_line_MHz": 0.009}, "Zn1": {"Vzz_1e21_V_per_m2": 0.72, "asymmetry": 0.0, "isotope": "67Zn", "quadrupole_coupling_size_MHz": 2.11, "highest_NQR_line_MHz": 0.633}, "Zn2": {"Vzz_1e21_V_per_m2": 1.76, "asymmetry": 0.22, "isotope": "67Zn", "quadrupole_coupling_size_MHz": 5.19, "highest_NQR_line_MHz": 1.54}, "Sb": {"Vzz_1e21_V_per_m2": 0.63, "asymmetry": 0.0, "Vzz_axis": "along c", "isotope": "121Sb", "quadrupole_coupling_size_MHz": 8.31, "highest_NQR_line_MHz": 2.49}, "O1": {"Vzz_1e21_V_per_m2": 0.61, "asymmetry": 0.0, "isotope": "17O", "quadrupole_coupling_size_MHz": 0.377, "highest_NQR_line_MHz": 0.113}, "O2": {"Vzz_1e21_V_per_m2": -9.52, "asymmetry": 0.91, "isotope": "17O", "quadrupole_coupling_size_MHz": 5.9, "highest_NQR_line_MHz": 1.58}, "O3": {"Vzz_1e21_V_per_m2": 10.6, "asymmetry": 0.7, "isotope": "17O", "quadrupole_coupling_size_MHz": 6.55, "highest_NQR_line_MHz": 1.82}}}, "ground_state": {"method": "r²SCAN", "program": "dft", "energy_above_hull_meV_per_atom": 0, "magnetic_order": "none"}, "notes_on_the_results": {"notes": ["By Löwdin's projections, Sb's p orbital along the axis of Vzz holds 0.59 electrons, and the two across it 0.59 each on average. These counts move charge from anions to cations, so they compare only between sites with like neighbours, and to about 0.03 electron. In our tests an imbalance of under 0.2 electron followed the gradient poorly.", "Where the asymmetry is near 1, Vzz's sign and axis say little."]}, "run_times": {"this_property": ["r²SCAN single point with electric field gradients (26 atoms, 144 k-points): 46 s on 4 vCPUs (Intel Xeon).", "r²SCAN single point (26 atoms, 144 k-points): 61 s on 4 vCPUs (Intel Xeon).", "Together these used 7.1 vCPU-minutes."]}}